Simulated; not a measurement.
{"formula": "C20H12CuN2O4", "space_group": "P2_1/c", "property": "magnetic ground state among collinear orders", "method": {"name": "r²SCAN+rVV10", "program": "dft", "known_error": "On insulators without a U in our tests, it told rightly whether a magnet has a net moment or is an antiferromagnet in 124 of 135, missed measured ordered moments by 0.4 μB on average, and gave an order to 9 of 22 that really have none. Its competing phases and elements may have used any of our builds. Put on one zero, their energies agreed within 0.13 meV per atom in nine of ten, but about one magnetic run in fifty ended in another state."}, "notes": ["The moments are spins alone, and a site's is that within a sphere whose radius is about 0.4 of its atom's shortest bond.", "A label such as O1 counts that element's sites, in the structure's order.", "r²SCAN binds monovalent Cu in oxides too weakly against divalent Cu and the metal, by about 0.1 eV for each Cu atom in our test against measurement. So it makes Cu₂O unstable against CuO and Cu, though the real one is stable.", "Without a U, the gap in r²SCAN+rVV10 of a compound with moments on an open d shell can be several times too narrow."], "caution": "Some of these results are doubtful; see the notes after them.", "structure": {"cell": {"a": 5.475, "b": 10.7, "c": 14.631, "beta": 92.49}, "sites": [["N", "4e", 0.0082, 0.1481, 0.917], ["H", "4e", 0.1277, 0.0853, 0.2468], ["H", "4e", 0.3078, 0.2098, 0.9926], ["H", "4e", 0.3351, 0.0355, 0.7472], ["H", "4e", 0.388, 0.5162, 0.6163], ["H", "4e", 0.3798, 0.1072, 0.391], ["H", "4e", 0.4219, 0.1905, 0.6262], ["Cu", "2a", 0, 0, 0], ["C", "4e", 0.1006, 0.744, 0.2254], ["C", "4e", 0.0915, 0.1587, 0.295], ["C", "4e", 0.1456, 0.6625, 0.6586], ["C", "4e", 0.1893, 0.2279, 0.9328], ["C", "4e", 0.2157, 0.6527, 0.3852], ["C", "4e", 0.2314, 0.1713, 0.3743], ["C", "4e", 0.2572, 0.7389, 0.306], ["C", "4e", 0.3511, 0.5838, 0.669], ["C", "4e", 0.4564, 0.6823, 0.8138], ["C", "4e", 0.5044, 0.5948, 0.7454], ["O", "4e", -0.0026, 0.6118, 0.3936], ["O", "4e", 0.3884, 0.6265, 0.4396]], "relaxed_in": "r²SCAN+rVV10", "starting_structure": "a measured one from the Crystallography Open Database"}, "values": {"magnetic_order": "antiferromagnetic", "kind_of_order_is_decided_in_this_method": false, "net_moment_μB_per_formula_unit": 0.0, "site_moments_μB": {"N": [0.05, -0.05], "Cu": [0.64, -0.64], "O1": [0.07, -0.07]}, "list_of_orders": [{"order": "spins opposed in all of the Cu–Cu pairs at 5.47 Å and all at 9.06 Å", "energy_meV_per_magnetic_atom": -0.4}, {"order": "the ground state's order (spins opposed in none of the Cu–Cu pairs at 5.47 Å and all at 9.06 Å)", "energy_meV_per_magnetic_atom": -0.4}, {"order": "spins opposed in all of the Cu–Cu pairs at 5.47 Å and half at 9.06 Å", "energy_meV_per_magnetic_atom": -0.2}, {"order": "spins opposed in none of the Cu–Cu pairs at 5.47 Å and half at 9.06 Å", "energy_meV_per_magnetic_atom": -0.2}, {"order": "parallel spins", "energy_meV_per_magnetic_atom": 0}]}, "ground_state": {"method": "r²SCAN+rVV10", "program": "dft", "energy_above_hull_meV_per_atom": 228}, "notes_on_the_results": {"notes": ["By their coarse meshes of k-points, the list's energies can be several meV off.", "The lowest orders that were compared lie within 1 meV per magnetic atom of each other, so in this method the crystal would order only below about 10 K, if at all, unless other pairs of spins couple more strongly.", "The magnetic order is undecided, since the lowest states are too close to rank with confidence. One of them has a net moment of 1.0 μB per formula unit, and the values are for another. Spins are parallel out to 5.47 Å, and opposed in all of the Cu–Cu pairs at 9.06 Å and in all at 10.42 Å. The spins form alternating (001) layers, 7.3 Å apart.", "This is the lowest state found from seven collinear starts. The list's distances and energies, per Cu, are from rougher runs with fewer k-points, on the structure relaxed from parallel spins. With the full k-points, and relaxed only where that promised a gain, this state lies 0.4 meV per Cu below parallel spins. Relaxing this order promised next to no gain, so its structure is the one to which the parallel start relaxed. The gap depends on the order: in r²SCAN+rVV10 and on the same k-points, another state, with a net moment of 1.0 μB per formula unit, has a gap that is 0.14 eV narrower. The list leaves out further states, from 0.0 up."]}}